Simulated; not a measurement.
{"property": "core-level binding energies and their shifts (XPS)", "surface": "Ru(0001), with a quarter layer of O in hcp hollows (2×2)", "species": "Al(NMe2)3 (tris(dimethylamido)aluminium), adsorbed whole. Its Al is bonded to 1 O of the surface; 3 of its H are each bonded to 1 Ru of the surface.", "structure_from": "r²SCAN+rVV10 in our DFT code relaxed it, after a search with a learned potential. It's the lowest structure found in which the adsorbate stays whole, and its reactions, which may lead lower, weren't searched for. In that functional it lies at -3.31 eV from the clean slab and the free adsorbate.", "series": ["Core levels after adsorption of compounds of Al on Ru(0001), with a quarter layer of O in hcp hollows (2×2), changing the ligands", "Core levels after adsorption of Al(NMe2)3 on the metals, nitrides and oxides that meet in selective deposition, changing the surface", "Core levels after adsorption of Al(NMe2)3 on Ru(0001), changing how the surface is ended"], "slab": "The slab was cut from the bulk crystal, with 4 atomic layers. The lowest 2 are held at the bulk's places. Here its cell has 64 Ru, 4 O, Al, 6 C, 3 N and 18 H in all, on 1.01 nm², which makes 0.99 of the added species per nm².", "definition": "A binding energy is the energy that takes one electron out of that atom's core shell, with the other electrons relaxed and the nuclei held, as in the main line of an X-ray photoelectron spectrum (XPS). It counts from the Fermi level. For a shift from a gas, the clean face's work function is added. A shift is this line less the other, so that a positive one is a higher binding energy. Its initial-state part is the change in the depth of the shell's Kohn–Sham level without a hole, and its final-state part is the rest, which is negative where the hole is better screened. Satellites, multiplets and vibrations are left out.", "method": "Plane-wave PAW DFT in VASP 6.6.1, in r²SCAN, RPBE and PBEsol, all on that one structure, with a cutoff of 450 eV, real-space projectors, Gaussian smearing of 0.15 eV, a shifted 3×3 mesh, and the Coulomb kernel cut off across the vacuum. The PAW files are Ru, O, Al_GW, C, N_GW and H. Each energy is the difference of two self-consistent total energies, with and without the hole (ΔSCF). The hole is spherical and has no spin, and the rest of the core is frozen. The runs have no spin. The electron goes to the Fermi level. Our own classical correction, for a charge and its mirror image with the calculated dipole, takes out the repulsion of the hole's periodic images. Charges are Bader's, from critic2, and count the hole's own. They're only a rough guide to a shift, since a hole makes its atom's basin swell, and the border between two atoms of one element moves easily. So a species' gain of Bader electrons overstates what the hole draws from the slab, most of all where its atom is bonded to the surface. A bond here is a distance within about 0.4 Å of the sum of two covalent radii.", "scale": "The calculation gives only differences, so each functional is made to match one measured line of each element, which no shift depends on: Al 2p3/2 at 72.7 eV from the Fermi level in aluminium (as given by Preobrajenski et al., 2021); N 1s at 405.52 eV in NH3 gas (as given by Jana and Herbert, 2023); C 1s at 290.84 eV in CH4 gas (as given by Wang and Chong, 2025); O 1s at 539.9 eV in H2O gas (as given by Ozaki et al., 2016); Ru 3d5/2 at 280 eV from the Fermi level in ruthenium (as given by the X-Ray Data Booklet).", "known_errors": "Our lab check was on faces of metals, clean and with atoms or small molecules. r²SCAN missed 19 measured shifts of the substrate's own top atoms by 0.07 eV on average, or 20% of their mean size (RPBE by 0.06 eV and PBEsol by 0.06 eV), and by 0.1 at most, and had the right sign in 15 of the 15 of 0.2 eV or more. It missed 34 binding energies by 0.20 eV on average, or 0.05% (RPBE by 0.26 eV and PBEsol by 0.27 eV), and by 0.7 at most. In a change of those from one species or surface to another it missed by 0.29 eV, or 23% of the changes' mean size. That met our own marks. It had no case like this one, with such a species on this sort of substrate, so these values' errors may be larger. The scale of Al is set in a metallic crystal, and carries over to other materials less well. On such scales r²SCAN's binding energies of gases were off from measurements by -0.1 to +0.1 eV for Sn, -1.2 to -0.3 eV for Ti, -1.1 to -0.3 eV for Cr, +0.3 to +0.4 eV for Fe and +0.2 to +0.9 eV for Co (at most 0.3%), and no other element was tested. A distance between such a line and another element's has that error too, and shifts between like compounds should be surer. On the molecules by which we chose the PAW files, r²SCAN's shifts differed on average from those of all-electron PySCF, whose whole core relaxes, by 0.15 eV for Al (6%; 6 molecules; 0.09 eV in the final-state part alone), 0.04 eV for N (1%; 8 molecules; 0.02 eV in the final-state part alone), 0.05 eV for C (1%; 10 molecules; 0.03 eV in the final-state part alone), 0.03 eV for O (2%; 8 molecules; 0.05 eV in the final-state part alone) and 0.34 eV for Ru (5%; 3 molecules; 0.07 eV in the final-state part alone). In tests on Al, Cu or Ru, a line moved by 0.02 eV on average and 0.07 at most with the holes twice as far apart, at the same coverage (6 holes, in PBEsol); by 0.01 eV on average and 0.02 at most with a finer k-mesh (6 holes, in PBEsol); by 0.04 eV on average and 0.14 at most with a cutoff of 600 eV and exact projectors (6 holes, in r²SCAN). At the top of a tall species the holes' distance moved one by 0.11 eV. No thicker slab of a metal was tested. No shift of a surface species from a free molecule was checked against measurements, and such a one also has the error of the face's vacuum level. The lines are for this coverage, and include the field of the species in the other cells. In three PBEsol tests outside metals, a quarter of the coverage moved a line by 0.14 to 0.37 eV, or 14 to 27% of the species' change to the vacuum level. A line also depends on its structure: bonds 0.02 Å shorter moved one molecule's Hf 4f by 0.22 eV.", "substrate": {"about": "Its own lines are of a hole in a supercell of 96 atoms of the bulk crystal, at the slab's calculated lattice. The scales' crystals have lattices of their own, so even a pure metal's line can differ a little from the one that sets its scale.", "binding_energy_eV": {"Ru 3d5/2": {"r²SCAN": 279.99, "RPBE": 280.0, "PBEsol": 279.99}}, "clean_face's_work_function_eV": {"r²SCAN": 5.21, "RPBE": 5.02, "PBEsol": 5.3}, "work_function_with_the_species_in_r²SCAN_eV": 4.12}, "lines": [{"line": "Al 2p3/2", "atom": "Al1", "which_is": "Al in Al(NMe2)3, bonded to 3 N, and to O of the surface", "atoms_like_it_with_itself": 1, "bond_lengths_ang": {"N": [1.84, 1.84, 1.84], "surface O": [1.81]}, "height_over_the_clean_face's_outermost_heavy_atom_ang": 1.9, "binding_energy_eV": {"r²SCAN": 73.02, "RPBE": 73.1, "PBEsol": 72.96}, "shifts": [{"from": "free Al(NMe2)3's Al bonded to 3 N", "eV": {"r²SCAN": -0.45, "RPBE": -0.47, "PBEsol": -0.3}, "initial-state_part_in_r²SCAN_eV": 1.45, "final-state_part_in_r²SCAN_eV": -1.9}], "in_r²SCAN": {"bader_charge_without_and_with_the_hole_e": [2.43, 2.81], "species'_gain_of_bader_electrons_with_the_hole": 0.63, "correction_for_the_hole's_images_already_included_eV": -0.03}}, {"line": "N 1s", "atom": "N2", "which_is": "N in Al(NMe2)3, bonded to 2 C and Al", "atoms_like_it_with_itself": 3, "bond_lengths_ang": {"C": [1.4, 1.45], "Al": [1.84]}, "height_over_the_clean_face's_outermost_heavy_atom_ang": 2.3, "binding_energy_eV": {"r²SCAN": 397.62, "RPBE": 397.68, "PBEsol": 397.81}, "shifts": [{"from": "free Al(NMe2)3's N bonded to 2 C and Al", "eV": {"r²SCAN": -0.6, "RPBE": -0.67, "PBEsol": -0.48}, "initial-state_part_in_r²SCAN_eV": 1.58, "final-state_part_in_r²SCAN_eV": -2.18}], "in_r²SCAN": {"bader_charge_without_and_with_the_hole_e": [-1.46, -1.3], "species'_gain_of_bader_electrons_with_the_hole": 0.56, "correction_for_the_hole's_images_already_included_eV": -0.06}}, {"line": "C 1s", "atom": "C3", "which_is": "C in Al(NMe2)3, bonded to 3 H and N", "atoms_like_it_with_itself": 3, "bond_lengths_ang": {"H": [1.09, 1.1, 1.1], "N": [1.45]}, "height_over_the_clean_face's_outermost_heavy_atom_ang": 2.8, "binding_energy_eV": {"r²SCAN": 285.28, "RPBE": 285.33, "PBEsol": 285.28}, "shifts": [{"from": "free Al(NMe2)3's C bonded to 3 H and N", "eV": {"r²SCAN": -0.56, "RPBE": -0.61, "PBEsol": -0.45}, "initial-state_part_in_r²SCAN_eV": 1.24, "final-state_part_in_r²SCAN_eV": -1.8}], "in_r²SCAN": {"bader_charge_without_and_with_the_hole_e": [0.36, -0.73], "species'_gain_of_bader_electrons_with_the_hole": 0.53, "correction_for_the_hole's_images_already_included_eV": -0.11}}, {"line": "C 1s", "atom": "C4", "which_is": "C in Al(NMe2)3, bonded to 3 H and N", "atoms_like_it_with_itself": 3, "bond_lengths_ang": {"H": [1.09, 1.1, 1.19], "N": [1.4]}, "height_over_the_clean_face's_outermost_heavy_atom_ang": 1.7, "binding_energy_eV": {"r²SCAN": 285.01, "RPBE": 284.99, "PBEsol": 284.97}, "shifts": [{"from": "free Al(NMe2)3's C bonded to 3 H and N", "eV": {"r²SCAN": -0.83, "RPBE": -0.96, "PBEsol": -0.77}, "initial-state_part_in_r²SCAN_eV": 1.93, "final-state_part_in_r²SCAN_eV": -2.76}], "in_r²SCAN": {"bader_charge_without_and_with_the_hole_e": [0.44, -0.71], "species'_gain_of_bader_electrons_with_the_hole": 0.58, "correction_for_the_hole's_images_already_included_eV": -0.02}}, {"line": "O 1s", "atom": "O5", "which_is": "surface O bonded to 3 Ru, and to Al of the species", "atoms_like_it_with_itself": 1, "bond_lengths_ang": {"Ru": [2.08, 2.08, 2.08], "species Al": [1.81]}, "height_over_the_clean_face's_outermost_heavy_atom_ang": 0.1, "binding_energy_eV": {"r²SCAN": 530.81, "RPBE": 530.86, "PBEsol": 531.11}, "in_r²SCAN": {"bader_charge_without_and_with_the_hole_e": [-1.2, -0.82], "correction_for_the_hole's_images_already_included_eV": 0.0}}, {"line": "Ru 3d5/2", "atom": "Ru6", "which_is": "surface Ru bonded to H and 9 Ru", "atoms_like_it_with_itself": 3, "bond_lengths_ang": {"H": [1.92], "Ru": "2.57 to 2.71"}, "height_over_the_clean_face's_outermost_heavy_atom_ang": -1.2, "binding_energy_eV": {"r²SCAN": 279.59, "RPBE": 279.61, "PBEsol": 279.63}, "shifts": [{"from": "the substrate's own line", "eV": {"r²SCAN": -0.41, "RPBE": -0.39, "PBEsol": -0.36}, "initial-state_part_in_r²SCAN_eV": -0.39, "final-state_part_in_r²SCAN_eV": -0.02}], "in_r²SCAN": {"bader_charge_without_and_with_the_hole_e": [0.01, -0.28], "correction_for_the_hole's_images_already_included_eV": 0.0}}], "agreement_of_the_functionals": {"shifts_whose_sign_they_agree_on": 5, "shifts_whose_sign_they_disagree_on": 0, "their_mean_span": "0.15 eV, or 27% of the shifts' mean size"}, "clean_face's_top_atoms'_binding_energies_in_r²SCAN_eV": ["O bonded to 3 Ru, 0.0 Å deep: 530.12", "Ru bonded to O and 9 Ru, 1.1 Å deep: 280.10", "Ru bonded to 9 Ru, 1.2 Å deep: 279.49", "Ru bonded to 12 Ru, 3.2 Å deep: 280.20"], "structure": {"about": "In Å, with z along the outward normal. The atoms with lines are numbered, and the rest of the species and the slab's nearest atoms follow.", "cell_ang": [[10.788, 0.0, 0.0], [-5.394, 9.343, 0.0], [0.0, 0.0, 21.0]], "atoms": ["Al1 0.00 0.00 0.00", "N2 -1.26 1.27 0.43", "C3 -0.91 2.60 0.89", "C4 0.21 -2.80 -0.17", "O5 0.01 0.00 -1.81", "Ru6 2.69 1.55 -3.13", "C -1.80 -2.09 0.89", "N -0.47 -1.73 0.43", "H -1.76 -2.96 1.56", "H -2.25 -1.26 1.44", "H -2.46 -2.35 0.05", "H 1.27 -2.61 -0.35", "H -0.26 -3.06 -1.23", "H 0.08 -3.76 0.34", "C -2.53 1.22 -0.17", "H -2.53 1.75 -1.23", "H -3.30 1.80 0.34", "H -2.89 0.20 -0.35", "H -1.69 3.01 1.55", "H 0.03 2.58 1.43", "H -0.80 3.31 0.04", "C 2.70 -0.51 0.90", "N 1.73 0.46 0.43", "C 2.32 1.58 -0.17", "H 2.21 -1.31 1.44", "H 3.44 -0.04 1.57", "H 3.27 -0.96 0.06", "H 1.62 2.40 -0.35", "H 2.78 1.31 -1.23", "H 3.21 1.95 0.34", "Ru 0.00 -3.10 -3.13", "Ru -2.69 1.55 -3.13", "Ru 1.44 -0.83 -3.08", "Ru 0.00 1.65 -3.09", "Ru -1.42 -0.83 -3.09", "Ru 2.71 -0.03 -5.16", "Ru 1.33 2.35 -5.16", "Ru 4.07 2.35 -5.14", "Ru 3.97 -0.83 -3.06", "Ru 1.27 3.85 -3.06", "Ru 4.13 3.84 -3.05", "Ru 5.40 1.64 -3.06", "O 2.70 4.66 -1.92", "O -5.38 -0.01 -1.92", "O 2.70 -4.67 -1.92", "Ru -1.26 3.85 -3.05", "Ru -2.70 -3.03 -3.05", "Ru -3.96 -0.83 -3.06", "Ru 2.70 -3.03 -3.06", "Ru 6.67 3.85 -3.06", "Ru 0.01 0.00 -5.20"]}, "run_times": ["the ground state of a slab in VASP, in PBEsol and then RPBE and then r²SCAN (96 atoms): 1,716 s on 16 vCPUs (AMD EPYC).", "a core hole of a slab in VASP, in PBEsol and then RPBE and then r²SCAN, 6 runs (96 atoms): 1,264 to 2,145 s each on 16 vCPUs (AMD EPYC, Intel Xeon)."]}